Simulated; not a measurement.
{"formula": "Fe4RhPt", "space_group": "F-43m", "property": "orbital make-up of the electronic states", "method": {"name": "r²SCAN, with Löwdin's projections of the states", "program": "our DFT code", "known_error": "In our tests on 61 crystals, our DFT code and VASP agreed within 0.05 eV on a centre and 1 point on a share nine times in ten, but another choice of orbitals often changes a share by 10 to 60% of itself, and typically moves a centre by 0.1 eV, or by 0.3 for an early metal's d and 0.7 for a metal's p."}, "notes": ["Our DFT code projects the states on free atoms' orbitals, made orthogonal by Löwdin's method, and our own script averages over energy, so counts and shares are approximate.", "A shell's centre is the mean energy of the middle 80% of its filled states, over all its element's atoms, and its marks are the means around their 10% and 90% points. Its count includes its share of the bonds, so a formally empty shell has one too.", "Energies are from the Fermi level, and states are counted down to −12 eV. A shell may have gaps between its marks, so its centre is a mean and needn't be a level. Weight in a distant band can pull a mark far out, and the centre too.", "Densities of states are of both spins, and are converged to about 5%, except beside narrow peaks and in dips. Those at the Fermi level are averaged over about 0.1 eV, so beside a steep edge they take in its tail.", "The rest of the states lies in shells that aren't named, such as most elements' outer s, or in no orbital, as between the atoms. Most metals' empty p shells aren't projected on, so their neighbours' counts and shares take in part of that weight.", "These states are calculated without spin–orbit coupling, which would split Pt 5d.", "The remaining notes are on the crystal's structure and ground state.", "r²SCAN puts the magnetic metals Cr, Fe and Co too low in energy beside many of their compounds, so one that has been made can seem unstable, most of all where that element is among its competing phases.", "The magnetic orders were compared without spin–orbit coupling, which is strong on Rh, and can change which is lowest.", "r²SCAN can give a metal moments that are too large, or that the real one lacks, and can choose the wrong order."], "structure": {"cell": {"a": 6.748}, "sites": [["Fe", "16e", 0.6254, 0.6254, 0.6254], ["Rh", "4a", 0, 0, 0], ["Pt", "4c", 0.25, 0.25, 0.25]], "relaxed_in": "r²SCAN", "starting_structure": "a calculated one from the Alexandria database"}, "values": {"filled_shells": {"Fe 3d": {"electrons_per_atom": 6.7, "centre_eV": -2.65, "lower_mark_eV": -4.9, "upper_mark_eV": -0.7}, "Rh 4d": {"electrons_per_atom": 8.4, "centre_eV": -2.29, "lower_mark_eV": -4.7, "upper_mark_eV": -0.6}, "Pt 5d": {"electrons_per_atom": 9.0, "centre_eV": -3.42, "lower_mark_eV": -5.2, "upper_mark_eV": -1.0}}, "states_at_the_fermi_level_per_eV_per_atom": 0.48, "mean_states_per_eV_per_atom_in_ranges_from_the_fermi_level": {"−1.5 to 0 eV": 1.36, "−0.3 to 0 eV": 0.5, "0 to 0.3 eV": 0.45, "0 to 1.5 eV": 0.56}, "shares_at_the_fermi_level_percent": {"Fe 3d": 61, "Rh 4d": 16, "Pt 5d": 8, "the rest": 16}, "states_at_the_fermi_level_per_eV_per_atom_of_its_element": {"Fe 3d": 0.44, "Rh 4d": 0.45, "Pt 5d": 0.22}}, "ground_state": {"method": "r²SCAN", "program": "our DFT code", "energy_above_hull_meV_per_atom": 135, "magnetic_order": "ferromagnetic"}, "notes_on_the_results": {"notes": ["Within 1.5 eV of the Fermi level the density of states, per eV and atom and averaged over about 0.1 eV, is highest (2.37) at −0.75 eV. It stays above half of that from −1.38 to −0.43 eV. Within 1.5 eV of the Fermi level it is lowest (0.32) at +0.80 eV."]}, "run_times": {"this_property": ["Our DFT code, r²SCAN single point with density of states (6 atoms, 9×9×9 k-mesh, 17×17×17 k-mesh for the density of states, spin-polarised): 1.7 min on 4 vCPUs (Intel Xeon)."]}}